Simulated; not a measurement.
{"formula": "Y2RuSi", "space_group": "P2_1/m", "property": "optical response and colour of a metal", "method": {"name": "r²SCAN", "program": "dft", "known_error": "In our tests on 21 metals, its reflectance near 633 nm missed the measured one by 4 percentage points in the median, but by 19 to 28 in copper, TiN and AuAl₂, and in an earlier test by 38 in VN."}, "notes": ["The spectrum is that of independent particles, without local fields or spin–orbit coupling. The free electrons' damping isn't calculated, but taken as 0.1 eV. The transitions between bands are smeared by 0.1 eV, and their lifetimes, which would smooth peaks and dips, are left out.", "A reflectance is a flat surface's at normal incidence, and the colour is that of its mirror reflection in daylight. They and ε are means over polarisations. The film is free-standing and has that mean ε, and the sunlight is AM1.5G. The sphere is far smaller than the wavelength, and a value for a range is a mean over photon energy. The dip is the lowest clear local minimum from 390 to 750 nm, and its place is only rough.", "The lowest plasmon is taken as the first energy at which ε₁ rises through zero with an ε₂ under 2, or under 5 if that zero is sharp. The strongest peak of energy loss can lie far higher. Over 8 eV ε₁ often grazes zero, so the plasmon can be many eV wide, and another zero could have counted. Its energy hasn't been tested against measurement."], "values": {"unscreened_plasma_energy_of_free_electrons_eV": 2.74, "least_unscreened_plasma_energy_over_polarisations_eV": 2.03, "polarisation_of_plasmon_and_onset": "in the direction in which the crystal conducts best", "lowest_plasmon_eV": 15.12, "interband_onset_eV": null, "reflectance_percent": {"450 nm": 54, "550 nm": 51, "633 nm": 54, "650 nm": 55}, "permittivity_at_633_nm": {"ε1": -3.9, "ε2": 16}, "dip_in_reflectance": {"wavelength_nm": 550, "reflectance_percent": 51}, "interband_ε2": {"0.5 eV": 56, "0.75 eV": 53, "1 eV": 47, "1.25 eV": 34, "1.5 eV": 26, "2 eV": 16, "3 eV": 10, "5 eV": 6.7}, "plasmonic_quality_−ε1/ε2_at_633_nm": 0.24, "colour_CIELAB": {"L*": 77, "a*": 2, "b*": -2, "C*": 3}, "sunlight_absorbed_by_an_opaque_piece_percent": 42, "daylight_through_a_10_nm_film_percent": 29, "width_of_hyperbolic_range_eV": 0.0, "absorption_of_a_small_sphere_in_water_um2_per_um3": {"400 to 700 nm": 17, "700 to 1350 nm": 5.4}, "mean_interband_ε2_from_800_to_2500_nm": 43}, "structure": {"cell": {"a": 5.901, "b": 3.753, "c": 8.343, "beta": 108}, "sites": [["Y", "2e", 0.2041, 0.25, 0.42], ["Y", "2e", 0.7217, 0.25, 0.9397], ["Ru", "2e", 0.1314, 0.25, 0.7805], ["Si", "2e", 0.6469, 0.25, 0.2819]], "relaxed_in": "r²SCAN", "starting_structure": "a calculated one from the Alexandria database"}, "ground_state": {"method": "r²SCAN", "program": "dft", "energy_above_hull_meV_per_atom": 72, "magnetic_order": "none"}, "notes_on_the_results": {"notes": ["The free electrons' plasma energy is 2.74 eV (3.5 along b, 2.5 at 48° from c and 2.0 at 30° from a). The plasmon is given for light polarised in the direction in which the crystal conducts best. That polarisation's ε₁ first rises through zero at 0.39 eV, but with an ε₂ of 84 that is too damped to count as a plasmon. The lowest zero that is sharp, or has little loss, is the plasmon at 15.12 eV.", "For light polarised in the direction in which the crystal conducts best, the ε₂ of the transitions between bands is already over 1 at 0.3 eV, the lowest energy that is looked at, so no onset is given. A clear window, in which it stays under 1 just above the plasmon, is looked for only where the plasmon lies under 5 eV.", "At 633 nm, by axis, ε is −14 + 22i along b, −1.6 + 14i at 12° from c and 3.5 + 13i at 30° from a. Depending on the polarisation, the reflectance runs from 42 to 69%, a contrast of 27 points.", "The absorption of a small sphere of it in water has no strong, clear peak between 0.5 and 5 eV, but rises to 71 μm² per μm³ by 5 eV. The sphere's plasmon needs ε₁ near −3.5 and a small ε₂.", "From 2.76 eV to 4.71 eV, ε₁ is negative for one polarisation and positive for another, and that is the widest of several such stretches. But to count as hyperbolic it has to be larger in size than ε₂ in both, and no such range is 0.05 eV wide. Within that stretch it comes nearest at 4.48 eV, where ε is −2.5 + 6.6i along b and 2.1 + 8.1i nearly perpendicular to the ab plane."]}, "run_times": {"this_property": ["r²SCAN single point with independent-particle optics (8 atoms, 336 k-points, 168-point k-mesh for the optics, 124 bands, k·p interpolation between the k-points): 2.2 min on 4 vCPUs (Intel Xeon)."]}}